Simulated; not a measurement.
{"step": "O3* → O2* + O*", "covered_by": "Me-amd*, 4 in the cell, or 2.5 a nm²", "abbreviations": {"Me-amd": "N,N'-dimethylacetamidinate, C4H9N2"}, "face": "Ir(111)", "about": "Part of a network of reactions for the thermal atomic layer deposition of Ir on itself. The slab was cut from the crystal at rev-vdW-DF2's lattice (a = 3.859 Å), and is 11.1 Å thick, with its lowest 67% of atoms held. In rev-vdW-DF2's tests of this slab with Cl, CO and an adatom, a finer k-mesh than the energies' moved an energy of adsorption by up to 0.02 eV (1.0%), a wider cell (where the site was the same) by 0.05 eV (2.3%), and more held layers by 0.06 eV (2.9%), where the percentages are of those energies' mean size.", "method": "Plane-wave PAW DFT in our DFT code. rev-vdW-DF2 made the structures and vibrations, from starts that learned potentials proposed, and r²SCAN+rVV10, optB88-vdW and RPBE are single points on those structures. optB88-vdW is close kin to rev-vdW-DF2, so their agreement shows little. RPBE has no dispersion, so it binds large fragments too weakly, to the slab and to each other. A star marks what is adsorbed. Energies are electronic, with no zero-point energy unless they say so. PET-MAD ran with D3 dispersion. The slab is Ir150, with its lowest 100 atoms held, in a cell of 1.61 nm² by 30 Å, with a dipole correction. Its k-mesh is 2×2 shifted for structures and 3×3 shifted for energies, which are extrapolated from a Gaussian smearing of 0.2 eV. Each energy had a search for lower electronic states. rev-vdW-DF2's also tested for a magnet, and the other methods have spin only where it found one. In a bond or a structure the slab's atoms are marked (s) and the layer's (l), and z is from the slab's highest atom under the layer alone. Atoms count as bonded within 1.22 times the sum of their covalent radii plus 0.1 Å, and hollows of different stacking aren't told apart. Wavenumbers are with the slab held still, so by the reduced mass the stretch of a bond to one of its atoms is too low, by up to about half where that atom is much the lighter. The layer is held still too, so the stretch of a heavy atom's bond to one of its light atoms can be several times too low. The layer's copies are spectators, and whatever the equation names is added to them. Every structure has that same count, which stay whole on the slab but are arranged anew, and its energy is taken against the layer alone, as its own search arranged it, which needn't be the lowest way. What is added can squeeze the spectators into the rest of a small cell, which can cost more than on a wide face at this coverage. Only a metal atom that is added, bare or in a complex, may bond to spectators, and not if one of its ligands is their like. Any other bond to one counts as another species, and so as another step. Whether such a layer would form, or last at a process's temperature, isn't tested here. Each reactant and product is at its lowest found, in a cell of its own with the whole layer. But O3* was sought by landing the free molecule, so a lower form may lie behind a barrier. A path may pass through such a form, and the values still count from the given one.", "the_layer_alone_in_rev-vdW-DF2": {"copies_by_their_bonds": {"N to 1 Ir (×2)": 4}}, "search": "The learned potential PET-MAD began 18 scans and 40 guesses with the bonds half made, tried tops in 112 further arrangements of the spectators, and refined the lowest. DFT tried 3 of its lowest paths, and a lower one may exist. Moves between sites, of the spectators too, are taken to be faster than the step.", "known_errors": ["Against 15 barriers of small molecules on Ru, Rh, Ir and NiAl, derived from measurements (three are those of functionals that match molecular beams, one of them RPBE), the mean absolute error was 0.41 eV (46% of the mean size) in rev-vdW-DF2, 0.50 (55%) in r²SCAN+rVV10, 0.35 (39%) in optB88-vdW and 0.16 (18%) in RPBE. On average rev-vdW-DF2 put the 7 from the gas 0.56 eV (77%) too low, the 5 splittings on the surface 0.29 eV (31%) too low and the 3 recombinations 0.28 eV (22%) too high. In rev-vdW-DF2, 29 differences between them of over 0.2 eV (0.87 on average) were 58% off, and 86% had the right sign. So rev-vdW-DF2 missed our pass mark (0.2 eV and 25%, with differences under 50% off and 85% right in sign). RPBE met it. Trends between faces are barely tested. No measured case had a halogen, a precursor or a large ligand, or was on Mo or a silicide.", "That check is of clean faces. Among spectators only two values were checked, water's binding among O on Ru and CO's barrier to burning among O on Rh (with 0.44 of a layer, against the measured 0.5), and the mean absolute error was 0.18 eV (20% of the mean size) in rev-vdW-DF2, 0.33 (37%) in r²SCAN+rVV10, 0.18 (21%) in optB88-vdW and 0.27 (30%) in RPBE. These are too few for a pass.", "A lower arrangement may exist. A fragment that is no step's reactant has seldom had such a start.", "Of 161 random states and tops on covered faces, a search twice as long from another seed found one lower by over 0.1 eV for 29 (18%), by 1.12 eV at most, and only a higher one for 25. It found one for 1 of the 2 that had none.", "In 14 random cases with no spin in the narrower cells, VASP's r²SCAN+rVV10 gave the saddles' heights over their two ends within 0.008 eV of this program's on average (1.0% of their mean size), and 0.04 eV at worst."], "outcome": "In DFT a rough band between a minimum of the reactants and one of the products showed no saddle above both, so the top is the highest minimum on it.", "top_above_the_free_molecule_eV": {"covered": {"rev-vdW-DF2": -3.09, "r²SCAN+rVV10": -3.53, "optB88-vdW": -3.23, "RPBE": -2.04, "range": "1.49 eV, 50% of their mean size (0.44 eV without RPBE)", "signs": "agree"}}, "top_above_the_products_eV": {"covered": {"rev-vdW-DF2": 2.16, "r²SCAN+rVV10": 2.24, "optB88-vdW": 2.15, "RPBE": 2.09, "range": "0.15 eV, 7% of their mean size (0.09 eV without RPBE)"}}, "entrance": "PET-MAD pressed the molecule through the layer onto the slab and lifted it off in several ways, and DFT relaxed only the highest point of the lowest one or two, with the height of its centre held and springs that keep its bonds from stretching far, which can raise it. A point whose layer then moved by over 0.8 Å is passed over, so the easiest way in may be lower. It lay 6.5 Å from the slab, and at -0.93 eV against the free molecule in rev-vdW-DF2. So no clear barrier over the gas was seen, but the potential may hide one further in.", "rates": {"about": "By transition-state theory, at kT/h over the highest in free energy of the top and the two sides, with no tunnelling, diffusion or count of equivalent paths. Where two fragments meet, a constant is per site, and is to be multiplied by both coverages. The adsorbate's atoms vibrate harmonically on a rigid slab, with imaginary modes and those under 50 cm⁻¹ raised to that, which understates the entropy of what is loosely bound. They leave out the layer's own vibrations and the entropy of its arrangements. The reactants apart have no energy here, so no rise to them is counted.", "°C": [200, 300, 400], "backward": {"rev-vdW-DF2_zero_point_change_to_the_top_eV": -0.01, "rev-vdW-DF2_prefactor_over_the_top_at_300_°C_per_s": "3.6e+13", "log10_rate_constant_per_s": {"rev-vdW-DF2": [-9.4, -5.3, -2.4], "r²SCAN+rVV10": [-10.3, -6.1, -3.1], "optB88-vdW": [-9.3, -5.2, -2.4], "RPBE": [-8.7, -4.8, -1.9], "range": [1.6, 1.3, 1.2], "range_without_RPBE": [1.0, 0.9, 0.7]}}}, "in_rev-vdW-DF2": {"apart": {"O*": "O to 3 Ir", "O2*": "O to 1 Ir (×2)"}, "along_the_path": {"before": {"eV_against_the_top_on_the_structures_mesh": 0.0, "parting_O1–O2_Å": 1.48, "bonded": "O to 1 Ir (×2)"}, "top": {"eV_against_the_top_on_the_structures_mesh": 0.0, "parting_O1–O2_Å": 1.48, "bonded": "O to 1 Ir (×2)"}, "after": {"eV_against_the_top_on_the_structures_mesh": -1.11, "parting_O1–O2_Å": 2.64, "bonded": "O to 1 Ir (×3)"}}, "at_the_top": {"bonds_to_the_slab_Å": {"O1–Ir(s)": [2.01], "O3–Ir(s)": [2.03]}, "own_bonds_Å": {"O1–O2": 1.48, "O2–O3": 1.43}, "bader_charge_e": -0.98, "bader_charges_e": {"O1": -0.45, "O2": -0.1, "O3": -0.43}, "work_function_eV": {"the_layer_alone": 3.1, "with_it": 3.24}, "wavenumbers_cm-1": "83 149 215 222 305 430 491 552 744", "to_the_nearest_spectators_Å": ["O3–C(l) 2.66", "O2–H(l) 2.67", "O1–C(l) 2.67"], "structure_Å": "O1 0.00 0.00 1.94; O2 -0.09 1.44 2.23; O3 1.18 2.02 1.94; Ir(s) 0.07 -0.24 -0.06; Ir(s) 1.42 2.09 -0.07; C(l) 3.43 3.23 2.67; H(l) -2.67 0.74 2.23; C(l) 0.12 -2.57 2.67"}}, "notes": ["In rev-vdW-DF2 the minimum just before the top lies 1.89 eV below the lowest state that the reactant's own search found, so no energy or rate is taken from that state.", "On the clean face's lowest proposed path DFT found no saddle, as it only falls towards the products, so there is no top to compare.", "Some of the clean face's values are from a cell of another width."], "doubts": ["Some of these results are doubtful; see the notes after them."], "notes_on_the_results": {"doubts": ["In rev-vdW-DF2 1 of 4 starts of O2* didn't stay as they were. The lowest of those became 2 O*, 1.06 eV below the given state, which may be short-lived.", "Another path has a saddle in rev-vdW-DF2, at +0.02 eV from this top."]}, "run_times": ["a search for a fragment's layers with the learned potential PET-MAD (270 atoms): 10,262 s on 16 vCPUs (AMD EPYC).", "anneals by molecular dynamics, and relaxations with a learned potential, and not DFT (210 atoms): 48 s on one shared H100.", "relaxations with a learned potential, and not DFT (210 atoms): 1 s on one shared H100.", "rev-vdW-DF2 relaxation of a slab in our DFT code, 4 runs (210 atoms): 426 to 557 s each on 16 vCPUs (AMD EPYC).", "rev-vdW-DF2 single point on a slab in our DFT code, with a search for lower electronic states, 2 runs (210 to 213 atoms): 935 to 1,086 s each on 32 vCPUs (AMD EPYC, Intel Xeon).", "a search for a fragment's poses with the learned potential PET-MAD (153 atoms): 1,527 s on 16 vCPUs (Intel Xeon).", "a search for a step's saddles with the learned potential PET-MAD, 2 runs (153 to 213 atoms): 3,224 to 3,307 s each on 16 vCPUs (Intel Xeon).", "a search for a fragment's poses among spectators with the learned potential PET-MAD (213 atoms): 1,926 s on 16 vCPUs (AMD EPYC).", "rev-vdW-DF2 search for a saddle and its ends in our DFT code, with the learned potential PET-MAD choosing the steps (213 atoms): 7,934 s on 16 vCPUs (Intel Xeon).", "r²SCAN+rVV10 single point on a slab in our DFT code, with a search for lower electronic states, 2 runs (210 to 213 atoms): 480 to 612 s each on 32 vCPUs (AMD EPYC, Intel Xeon).", "optB88-vdW single point on a slab in our DFT code, with a search for lower electronic states, 2 runs (210 to 213 atoms): 194 to 203 s each on 32 vCPUs (Intel Xeon).", "RPBE single point on a slab in our DFT code, with a search for lower electronic states, 2 runs (210 to 213 atoms): 217 to 292 s each on 32 vCPUs (Intel Xeon).", "rev-vdW-DF2 single point on a slab in our DFT code, with a search for lower electronic states (210 atoms): 254 s on 16 vCPUs (Intel Xeon).", "rev-vdW-DF2 force constants of an adsorbate by finite differences in our DFT code (213 atoms): 1,865 s on 16 vCPUs (Intel Xeon)."]}